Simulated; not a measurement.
{"formula": "C14H14B2N2O12Pt", "space_group": "P-1", "property": "Bader charges", "method": {"name": "r²SCAN+rVV10, with Bader's analysis of the density", "program": "our DFT code", "known_error": "In our tests on over 100 crystals, our DFT code's and VASP's mean charges of an element differed by 0.01 e in the median, and by about 0.3 e at most, in perchlorates, where our DFT code's match a calculation with all the electrons."}, "notes": ["Sites are numbered by element in the order of the structure's list, and are given only where an element's atoms differ by 0.05 e or more.", "A Bader charge is not an oxidation state: in a salt it's usually smaller, and in an alloy it also counts how the atoms share the space.", "Our own script averages the atoms' charges, and gives any maximum of the density on a bond between two like atoms of a non-metal or metalloid to those atoms.", "The values leave out spin–orbit coupling.", "The remaining notes are on the crystal's structure and ground state.", "With spin–orbit coupling a gap in r²SCAN+rVV10 is usually too narrow, so it needn't be nearer the real one than the gap without."], "caution": "The crystal's structure or ground state is in some doubt; see the notes after the results.", "structure": {"cell": {"a": 3.549, "b": 10.307, "c": 12.201, "alpha": 102.4, "beta": 96.26, "gamma": 96.76}, "sites": [["N", "2i", 0.1913, 0.7033, 0.2056], ["H", "2i", 0.026, 0.4978, 0.8201], ["H", "2i", 0.0413, 0.8761, 0.7044], ["H", "2i", 0.1486, 0.4714, 0.6178], ["H", "2i", 0.2433, 0.6881, 0.1212], ["H", "2i", 0.277, 0.9491, 0.4362], ["H", "2i", 0.3278, 0.3359, 0.3497], ["H", "2i", 0.3952, 0.9052, 0.234], ["Pt", "1a", 0, 0, 0], ["B", "2i", 0.0293, 0.2428, 0.447], ["C", "2i", 0.0404, 0.597, 0.2419], ["C", "2i", 0.0283, 0.3859, 0.6472], ["C", "2i", 0.0587, 0.7409, 0.4267], ["C", "2i", 0.213, 0.8481, 0.3841], ["C", "2i", 0.2775, 0.8272, 0.2728], ["C", "2i", 0.3619, 0.2395, 0.1455], ["C", "2i", 0.4458, 0.2475, 0.0261], ["O", "2i", 0.1197, 0.874, 0.63], ["O", "2i", 0.1424, 0.1319, 0.1511], ["O", "2i", 0.2579, 0.3468, 0.4269], ["O", "2i", 0.2655, 0.1521, 0.9446], ["O", "2i", 0.3297, 0.6581, 0.9869], ["O", "2i", 0.4943, 0.3318, 0.2269]], "relaxed_in": "r²SCAN+rVV10", "starting_structure": "a measured one from the Crystallography Open Database"}, "values": {"mean_charges_e": {"N": -1.38, "H": 0.34, "Pt": 0.94, "B": 2.31, "C": 0.55, "O": -1.27}, "charges_of_unlike_sites_e": {"H1": 0.18, "H2": 0.62, "H3": 0.14, "H4": 0.55, "H5": 0.1, "H6": 0.64, "H7": 0.14, "C1": 0.46, "C2": 0.02, "C3": -0.56, "C4": 0.01, "C5": 0.48, "C6": 1.72, "C7": 1.72, "O1": -1.43, "O2": -1.15, "O3": -1.45, "O4": -1.14, "O5": -1.23, "O6": -1.23}, "mean_basin_volumes_Å3": {"N": 13.1, "H": 4.0, "Pt": 19.7, "B": 1.9, "C": 8.8, "O": 16.4}}, "ground_state": {"method": "r²SCAN+rVV10", "program": "our DFT code", "energy_above_hull_meV_per_atom": 231, "magnetic_order": "none"}, "notes_on_the_results": {"notes": ["The remaining notes are on the crystal's structure and ground state.", "Its volume ends 5% smaller than in the measured structure from which it began. The calculation leaves out thermal and zero-point expansion.", "In our tests on crystals of molecules, so narrow a gap in r²SCAN+rVV10 was typically 25 to 40% narrower than HSE06's."]}, "run_times": {"this_property": ["Our DFT code, r²SCAN+rVV10 single point with Bader charges (45 atoms, 108 k-points): 52 s on 16 vCPUs (Intel Xeon)."]}}